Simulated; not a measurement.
{"formula": "PdBrCl", "space_group": "P2_1/c", "property": "effective masses", "method": {"name": "r²SCAN+rVV10 without spin–orbit coupling or phonons, as the bare bands' conductivity masses, averaged over each edge's carriers at 300 K", "program": "The DFT code and BoltzTraP2 26.3.1"}, "notes": ["The layers lie in the bc plane.", "A carrier's mass is the harmonic mean over directions.", "The distance to the next band is the least at one k-point, among the states within 0.1 eV of the edge.", "Coordinates of k are in the reciprocal axes of the conventional cell.", "The remaining notes are on the crystal's structure and ground state.", "In our tests on compounds of Rh, Ir, Pd, Pt or Au with oxygen or a halogen, the gap in r²SCAN+rVV10 was typically 30 to 50% narrower than HSE06's, which may itself be too wide."], "caution": "Some of these results are doubtful; see the notes after them.", "structure": {"cell": {"a": 5.945, "b": 7.991, "c": 6.322, "beta": 103.33}, "sites": [["Pd", "4e", 0.248, 0.1304, -0.0008], ["Br", "4e", 0.0143, 0.5779, 0.2617], ["Cl", "4e", 0.4679, 0.178, 0.7426]], "relaxed_in": "r²SCAN+rVV10", "starting_structure": "a calculated one, made by putting other elements into a structure from the Materials Project or the Crystallography Open Database and relaxing it with the learned potential PET-OMat"}, "values": {"electron_mass_mₑ": 1.2, "electron_masses_by_direction_mₑ": {"at 7° from [101]": 0.83, "along b": 0.99, "at 11° from [10−1]": 3.9}, "electron_mass_within_layers_mₑ": 1.1, "electron_density_of_states_mass_mₑ": 5.0, "effective_density_of_conduction_states_at_300_K_per_cm3": 2.8e+20, "conduction_bottom_at": "zone-boundary point k = (0.5, 0, 0)", "distance_to_the_next_conduction_band_eV": 0.0, "hole_mass_mₑ": 1.9, "hole_masses_by_direction_mₑ": {"along b": 1.4, "at 17° from the normal to the ab plane": 1.9, "at 17° from a": 3.2}, "hole_mass_within_layers_mₑ": 1.7, "hole_density_of_states_mass_mₑ": 5.6, "effective_density_of_valence_states_at_300_K_per_cm3": 3.4e+20, "valence_top_at": "near k = (0.04, 0.25, 0.04)", "distance_to_the_next_valence_band_eV": 0.0}, "ground_state": {"method": "r²SCAN+rVV10", "program": "dft", "energy_above_hull_meV_per_atom": 13, "magnetic_order": "none"}, "notes_on_the_results": {"notes": ["HSE06 puts the conduction bottom near k = (0.04, 0.07, −0.48), so the electrons' masses may differ from these.", "HSE06 puts the valence top near k = (0.12, 0, 0.1), so the holes' masses may differ from these.", "The gap of these bands, 1.16 eV, is well under HSE06's with spin–orbit coupling, 2.23, so their edges may be other states than the real ones, or have other shapes.", "The remaining notes are on the crystal's structure and ground state.", "The crystal's relaxation moved far from the starting structure."], "on_the_method": {"known_error": "These bands' gap is far from HSE06's, which our tests don't cover, and a light band's mass can then be off by a factor of two or more."}}, "run_times": {"this_property": ["r²SCAN+rVV10 single point with band energies, 6 runs (12 atoms, 36 k-points): from 5 s (bands at 153 k-points) to 38 s (bands at 320 k-points) on 16 vCPUs, summing to 1.7 min.", "r²SCAN+rVV10 single point with band energies (12 atoms, 36 k-points, bands at 2 k-points): 9 s on 4 vCPUs (Intel Xeon).", "BoltzTraP2, band interpolation and Boltzmann transport (12 atoms, 10 bands, 729 irreducible k-points): 34 s on 4 vCPUs (Intel Xeon).", "Together these used 30 vCPU-minutes."]}}